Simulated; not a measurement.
{"formula": "YNb(PO4)2(SO4)", "space_group": "Cc", "property": "effective masses", "method": {"name": "r²SCAN without spin–orbit coupling or phonons, as the bare bands' conductivity masses, averaged over each edge's carriers at 300 K", "program": "The DFT code and BoltzTraP2 26.3.1"}, "notes": ["A carrier's mass is the harmonic mean over directions.", "The distance to the next band is the least at one k-point, among the states within 0.1 eV of the edge.", "Values are capped at 50 mₑ. A heavier mass is only rough, and the interpolation's noise can make it far too light.", "Coordinates of k are in the reciprocal axes of the conventional cell.", "The remaining notes are on the crystal's structure and ground state.", "The gap in r²SCAN is typically 20 to 30% too narrow, by our tests."], "caution": "Some of these results are doubtful; see the notes after them.", "structure": {"cell": {"a": 15.516, "b": 8.941, "c": 9.257, "beta": 124.94}, "sites": [["Y", "4a", -0.0037, 0.2493, -0.0095], ["Nb", "4a", 0.217, 0.2614, 0.6495], ["P", "4a", 0.1259, 0.4718, 0.8345], ["P", "4a", 0.4655, 0.3673, 0.8286], ["S", "4a", 0.2442, 0.0814, 0.3399], ["O", "4a", 0.0509, 0.4373, 0.1764], ["O", "4a", 0.0769, 0.3584, 0.8848], ["O", "4a", 0.0673, 0.2112, 0.4883], ["O", "4a", 0.1588, 0.1605, 0.1888], ["O", "4a", 0.2013, 0.4218, 0.4962], ["O", "4a", 0.2013, 0.3873, 0.798], ["O", "4a", 0.2312, 0.0834, 0.8046], ["O", "4a", 0.2432, 0.106, 0.498], ["O", "4a", 0.3437, 0.1262, 0.3714], ["O", "4a", 0.3686, 0.2798, 0.8005], ["O", "4a", 0.4606, 0.4735, 0.3739], ["O", "4a", 0.4617, 0.3515, 0.6648]], "relaxed_in": "r²SCAN", "starting_structure": "a calculated one from the Materials Project"}, "values": {"electron_mass_mₑ": 5.6, "electron_masses_by_direction_mₑ": {"along c": 2.8, "along b": 5.9, "normal to the bc plane": "over 50"}, "electron_density_of_states_mass_mₑ": 6.7, "effective_density_of_conduction_states_at_300_K_per_cm3": 4.3e+20, "conduction_bottom_at": "zone-boundary point k = (1, 0, 0)", "distance_to_the_next_conduction_band_eV": 0.08, "hole_mass_mₑ": 5.0, "hole_masses_by_direction_mₑ": {"at 2° from c": 2.0, "at 2° from the normal to the bc plane": 20, "along b": 21}, "hole_density_of_states_mass_mₑ": 5.7, "effective_density_of_valence_states_at_300_K_per_cm3": 3.4e+20, "valence_top_at": "zone-boundary point k = (1, 0, 0)", "distance_to_the_next_valence_band_eV": 0.18}, "ground_state": {"method": "r²SCAN", "program": "dft", "energy_above_hull_meV_per_atom": 42, "magnetic_order": "none"}, "notes_on_the_results": {"notes": ["Electrons, whose edge lies at the zone-boundary point k = (1, 0, 0): 2.76 mₑ along c, 5.90 along b and 560 normal to the bc plane, with a harmonic mean of 5.62. Their density-of-states mass, with all bands and valleys, is 6.66 mₑ. At the edge's own wavevector, the next band lies 0.29 eV higher. Among the states within 0.1 eV of the edge, that vertical distance falls to about 0.08 eV."], "on_the_method": {"known_error": "We have no test on bands as narrow as its electrons' and holes', whose masses depend strongly on the functional, and whose real carriers often hop as small polarons."}}, "run_times": {"this_property": ["r²SCAN single point with band energies, 5 runs (34 atoms, 24 k-points): from 25 s (bands at 37 k-points) to 2.9 min (bands at 320 k-points) on 16 vCPUs (AMD EPYC), summing to 9.6 min.", "BoltzTraP2, band interpolation and Boltzmann transport (34 atoms, 12 bands, 449 irreducible k-points): 6 s on 4 vCPUs (AMD EPYC).", "Together these used 2.6 vCPU-hours."]}}